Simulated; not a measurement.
{"property": "charge levels of a point defect", "host": "bixbyite Y₂O₃", "formula": "Y2O3", "space_group": "Ia-3", "defect": "a vacancy of Y", "symbol": "v_Y", "method": "The defects' values and the gaps are calculated by DFT, and not measured. The main ones are the hybrid HSE06's, with PBE0's and r²SCAN's beside them where those were obtained. The program is the DFT code, a plane-wave PAW code, at 420 eV, with one mean-value k-point in each supercell. In every functional the cell is held at r²SCAN's lattice, and the host's sites and the distances between them are r²SCAN's. At each charge r²SCAN relaxed many starts in the small cell (sites, bonds made or broken, spins and random moves), and the best of those in the main cell. HSE06 then relaxed the best few at the charges that might be stable, with further starts where a carrier might settle on one atom. PBE0, whose gap is wider, relaxed HSE06's lowest states again. Charged cells have Kumagai and Oba's correction (Phys. Rev. B 89, 195205), by our own code, with the static permittivity. Band edges are the perfect crystal's in the same functional, a hybrid's from a coarse mesh plus r²SCAN's change to a fine one, and they aren't shifted to the measured gap. As a check of the size, r²SCAN's lowest structures were relaxed again in the large cell. There is no spin–orbit coupling, dispersion term or vibrational energy. Each run's spin is collinear and fixed. Open shells with no net spin were tried only on dangling bonds in a covalent crystal, or where some moments had turned over by themselves. Holes on separate anions were mostly tried only with parallel spins, so their net spin is undecided.", "known_error": "Against 60 measured levels of pairs, most of them in Si and none a deep one in an oxide, this method's HSE06 missed by 0.09 eV on average and by at most 0.42, so close levels or spins may be in the wrong order, and 14 of the 60 came out metastable or at or beyond a band's edge. Against 18 measured binding energies HSE06 missed by 0.21 eV on average and by at most 0.74, nearly always binding too strongly. Other functionals' values weren't checked against measurements. Levels in wide-gap oxides and nitrides are probably less sure, since they move with the share of exact exchange. The large cell moved about 95% of r²SCAN's levels and bindings by 0.09 eV or less, though it tends to move a layered host's further. Searching 61 defects again, with three times the random moves, found a lower state in HSE06 for 5 of them, by 0.2 to 0.5 eV, and at 7 of 183 stable charges.", "definitions": "Each charge has the lowest sites, shape and spin that were found for it, so a level may join states on unlike sites. Levels are thermodynamic. Stable charges, structures and unlabelled values are HSE06's. A level at or just beyond an edge is of a localised state, and may lie inside the real gap, above all where HSE06's is too narrow. Another functional's values are for the same charges, from its own valence band, and may lie outside its own gap. They're left out where no such state was obtained in it, or its lowest isn't counted. A state isn't counted if a carrier has over 30% of its weight spread on the far half of the atoms, so shallow, hydrogen-like levels are missing, and such a donor or acceptor shows as charged across the gap. Nor is one in which the host breaks down at an extreme charge, by joining its anions with more holes than the parts bring or by further atoms leaving their sites, though most that have a milder charge's shape do count, as do most pairs with v_O at +2. Such states weren't searched in full. A state's energy is its cell's less the perfect cell's, with its electrons exchanged at the valence band's top and no reservoir for its atoms. Its nearest atoms are in Å from its middle. An atom's moment is the spin in its share of the cell, which can be a neighbour's dangling bond's. A small v is a vacancy.", "notes_with_values_in_HSE06_unless_they_name_another_method": ["Some of these results are doubtful; see the notes after them."], "band_gap_eV": {"HSE06": 5.66, "PBE0": 6.38, "r2SCAN": 4.68}, "stable_charges_in_HSE06": [2, 1, 0, -3], "charge_transition_levels": [{"transition": "(+2/+1)", "above_valence_band_eV": {"HSE06": 0.68, "PBE0": 1.07, "r2SCAN": -0.08, "r2SCAN_in_the_large_cell": -0.05}, "below_conduction_band_in_HSE06_eV": 4.98}, {"transition": "(+1/0)", "above_valence_band_eV": {"HSE06": 0.9, "PBE0": 1.29, "r2SCAN": 0.3, "r2SCAN_in_the_large_cell": 0.31}, "below_conduction_band_in_HSE06_eV": 4.76}, {"transition": "(0/-3)", "above_valence_band_eV": {"HSE06": 1.79, "PBE0": 2.18, "r2SCAN": 0.98, "r2SCAN_in_the_large_cell": 0.98}, "below_conduction_band_in_HSE06_eV": 3.87}], "levels_of_metastable_charges_between": [{"transition": "(0/-1)", "above_valence_band_eV": {"HSE06": 2.05, "PBE0": 2.43, "r2SCAN": 1.22, "r2SCAN_in_the_large_cell": 1.22}, "below_conduction_band_in_HSE06_eV": 3.61}, {"transition": "(-1/-2)", "above_valence_band_eV": {"HSE06": 1.75, "PBE0": 2.13, "r2SCAN": 0.85, "r2SCAN_in_the_large_cell": 0.86}, "below_conduction_band_in_HSE06_eV": 3.91}, {"transition": "(-2/-3)", "above_valence_band_eV": {"HSE06": 1.57, "PBE0": 1.96, "r2SCAN": 0.88, "r2SCAN_in_the_large_cell": 0.87}, "below_conduction_band_in_HSE06_eV": 4.08}], "states": [{"method": "HSE06", "charge": 2, "stable_for_fermi_levels_eV": [0.0, 0.68], "net_spin_μB": 3, "structure": "A 6-fold site of Y is empty. Of the host's other atoms, these have drawn together: O–O from 3.12 to 1.31 Å. Of the host's other atoms, these have drawn apart: Y–O from 2.33 to 3.38 Å and Y–O from 2.33 to 3.38 Å. Its largest moments, in μB, are 0.91 on O, 0.91 on O, 0.48 on O and 0.48 on O.", "energy_eV": {"HSE06": 3863.037}, "of_which_Kumagai_Oba_correction_eV": 0.109, "nearest_atoms": ["O 1.89 0.43 -0.49", "O 1.89 -0.43 0.49", "O -1.32 -1.61 1.38", "O -1.32 1.61 -1.38", "O -0.94 -1.45 -1.87", "O -0.94 1.45 1.87"], "next_state_found": {"method": "HSE06", "higher_by_eV": {"HSE06": 0.0}, "net_spin_μB": 1, "structure": "A 6-fold site of Y is empty. Of the host's other atoms, these have drawn together: O–O from 3.12 to 1.31 Å. Of the host's other atoms, these have drawn apart: Y–O from 2.33 to 3.38 Å and Y–O from 2.33 to 3.38 Å. Its largest moments, in μB, are 0.91 on O, -0.91 on O, 0.48 on O and 0.48 on O. With opposed moments it may be a broken-symmetry stand-in, in which case the true spin state and the gaps to other spins may differ."}}, {"method": "HSE06", "charge": 1, "stable_for_fermi_levels_eV": [0.68, 0.9], "net_spin_μB": 2, "structure": "A 6-fold site of Y is empty. Of the host's other atoms, these have drawn together: O–O from 3.12 to 1.31 Å. Of the host's other atoms, these have drawn apart: Y–O from 2.33 to 3.39 Å and O–Y from 2.33 to 3.38 Å. Its largest moments, in μB, are 0.90 on O, 0.48 on O and 0.48 on O.", "energy_eV": {"HSE06": 3863.715}, "of_which_Kumagai_Oba_correction_eV": -0.06, "nearest_atoms": ["O 1.89 0.42 -0.50", "O 1.90 -0.44 0.48", "O -1.32 1.62 -1.40", "O -1.31 -1.67 1.38", "O -0.95 -1.46 -1.89", "O -1.00 1.54 1.88"], "next_state_found": {"method": "HSE06", "higher_by_eV": {"HSE06": 0.04}, "net_spin_μB": 2, "structure": "A 6-fold site of Y is empty. Of the host's other atoms, these have drawn together: O–O from 3.12 to 1.31 Å. Of the host's other atoms, these have drawn apart: Y–O from 2.33 to 3.36 Å and O–Y from 2.33 to 3.42 Å. Its largest moments, in μB, are 0.87 on O, 0.49 on O and 0.47 on O."}}, {"method": "HSE06", "charge": 0, "stable_for_fermi_levels_eV": [0.9, 1.79], "net_spin_μB": 1, "structure": "A 6-fold site of Y is empty. Of the host's other atoms, these have drawn together: O–O from 3.12 to 1.31 Å. Of the host's other atoms, these have drawn apart: Y–O from 2.33 to 3.40 Å and O–Y from 2.33 to 3.39 Å. Its largest moments, in μB, are 0.48 on O and 0.48 on O.", "energy_eV": {"HSE06": 3864.613}, "of_which_Kumagai_Oba_correction_eV": 0, "nearest_atoms": ["O 1.92 0.43 -0.49", "O 1.92 -0.43 0.49", "O -1.32 -1.68 1.41", "O -1.32 1.68 -1.41", "O -1.00 -1.54 -1.88", "O -1.00 1.54 1.88"], "next_state_found": {"method": "HSE06", "higher_by_eV": {"HSE06": 0.57}, "net_spin_μB": 1, "structure": "One O lies between the sites, with 1 O at 1.32 Å and 2 Y at 2.59 to 3.03 Å. A 6-fold site of Y is empty, 1.68 Å from the O. A 4-fold site of O is empty, 2.21 Å from the O. The two empty sites are 2.28 Å apart. Its largest moments, in μB, are 0.64 on O and 0.31 on O."}}, {"method": "HSE06", "charge": -1, "stable_for_fermi_levels_eV": null, "net_spin_μB": 0, "structure": "A 6-fold site of Y is empty. Of the host's other atoms, these have drawn together: O–O from 3.12 to 1.47 Å. Of the host's other atoms, these have drawn apart: Y–O from 2.33 to 3.35 Å and O–Y from 2.33 to 3.34 Å.", "energy_eV": {"HSE06": 3866.663}, "of_which_Kumagai_Oba_correction_eV": 0.291}, {"method": "HSE06", "charge": -2, "stable_for_fermi_levels_eV": null, "net_spin_μB": 1, "structure": "A 6-fold site of Y is empty. Its largest moments, in μB, are 0.89 on O.", "energy_eV": {"HSE06": 3868.41}, "of_which_Kumagai_Oba_correction_eV": 0.822}, {"method": "HSE06", "charge": -3, "stable_for_fermi_levels_eV": [1.79, 5.66], "net_spin_μB": 0, "structure": "A 6-fold site of Y is empty.", "energy_eV": {"HSE06": 3869.984}, "of_which_Kumagai_Oba_correction_eV": 1.562, "nearest_atoms": ["O 1.28 1.73 -1.54", "O -1.73 1.54 1.28", "O -1.28 -1.73 1.54", "O 1.73 -1.54 -1.28", "O 1.54 1.28 1.73", "O -1.54 -1.28 -1.73"], "next_state_found": {"method": "HSE06", "higher_by_eV": {"HSE06": 0.26}, "net_spin_μB": 0, "structure": "A 6-fold site of Y is empty."}}], "search": {"charges_tried": [-5, -4, -3, -2, -1, 0, 1, 2, 3], "r2SCAN_relaxations_in_the_small_cell": 503, "r2SCAN_relaxations_in_the_main_cell": 45, "HSE06_relaxations": 39}, "host_crystal": {"lattice": "relaxed in r²SCAN", "primitive_cell_Å": ["5.3046 5.3046 5.3046", "5.3046 -5.3046 -5.3046", "-5.3046 5.3046 -5.3046"], "atoms_Å": ["Y 0.0000 0.0000 0.0000", "Y 0.0000 5.3046 0.0000", "Y 0.0000 0.0000 -5.3046", "Y 5.3046 0.0000 0.0000", "Y -2.3069 5.3046 -2.6523", "Y 7.6115 0.0000 -2.6523", "Y 2.3069 0.0000 -2.6523", "Y 2.9977 5.3046 -2.6523", "Y 2.6523 2.9977 0.0000", "Y 2.6523 2.3069 -5.3046", "Y 7.9569 2.3069 0.0000", "Y -2.6523 2.9977 -5.3046", "Y 0.0000 2.6523 -7.6115", "Y 5.3046 2.6523 2.3069", "Y 5.3046 2.6523 -2.9977", "Y 0.0000 2.6523 -2.3069", "O 1.0434 1.4936 -3.9266", "O 4.2612 3.8110 -1.3780", "O -1.0434 3.8110 -3.9266", "O 6.3480 1.4936 -1.3780", "O 1.0434 9.1156 -1.3780", "O 4.2612 -3.8110 -3.9266", "O -1.0434 6.7981 -1.3780", "O 6.3480 -1.4936 -3.9266", "O 1.3780 6.3480 -3.8110", "O 3.9266 -1.0434 -1.4936", "O 1.3780 4.2612 -1.4936", "O 3.9266 1.0434 -3.8110", "O 3.9266 6.3480 3.8110", "O 1.3780 -1.0434 -9.1156", "O 3.9266 4.2612 1.4936", "O 1.3780 1.0434 -6.7981", "O 1.4936 6.6826 1.0434", "O 3.8110 -1.3780 -6.3480", "O 3.8110 6.6826 -1.0434", "O 1.4936 -1.3780 -4.2612", "O 3.8110 3.9266 -4.2612", "O 1.4936 1.3780 -1.0434", "O 1.4936 3.9266 -6.3480", "O 3.8110 1.3780 1.0434"], "static_permittivity_in_r2SCAN_xx_yy_zz": [12.8, 12.8, 12.8], "supercells": {"small": {"atoms": 80, "nearest_image_Å": 10.6}, "main": {"atoms": 160, "nearest_image_Å": 15, "matrix": [[-1, 1, 0], [0, -1, 1], [1, 2, 1]], "k_point": [-0.02, -0.23, -0.25]}, "large": {"atoms": 320, "nearest_image_Å": 18.4}}}, "notes_on_the_results": {"notes_with_values_in_HSE06_unless_they_name_another_method": ["v_Y(+2) has another spin within 0.1 eV, so its spin is undecided.", "v_Y(+2) has more bonds between the host's anions than at -3, so its further holes may be held by the rearranged host as much as by the defect.", "v_Y(+1) has more bonds between the host's anions than at -3, so its further holes may be held by the rearranged host as much as by the defect.", "The search of v_Y(+2) was cut short, or few of its relaxations ended as this defect, so a lower state may be missing.", "v_Y(+3) has a state in which atoms of the host have joined or left their sites to take the further holes, which isn't counted. It would lie under the less positive charges for a Fermi level below 0.72 eV.", "In HSE06 the host traps a hole by itself, 0.13 eV from the band's edge, so a further one that a defect holds no more than 0.05 eV deeper isn't counted."]}, "run_times": ["search of many r²SCAN relaxations, four at a time, in the small cell, 9 runs (79 atoms): 259 to 4,082 s each on 16 vCPUs (AMD EPYC).", "r²SCAN relaxation, in the main cell, 46 runs: 56 to 653 s each on 8 vCPUs (AMD EPYC).", "HSE06 band edges, in the primitive cell (40 atoms): 18 s on 32 vCPUs (AMD EPYC).", "r²SCAN band edges, in the primitive cell, 2 runs (40 atoms): 7 to 10 s each on 32 vCPUs (AMD EPYC).", "HSE06 relaxation, in the main cell, 40 runs: 6 to 30 s each on one H100.", "r²SCAN relaxation, in the large cell, 8 runs: 5 to 15 s each on one H100.", "PBE0 relaxation, in the main cell, 8 runs: 6 to 21 s each on one H100.", "PBE0 band edges, in the primitive cell (40 atoms): 13 s on 32 vCPUs (AMD EPYC)."]}